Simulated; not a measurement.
{"formula": "ZnWN2", "space_group": "P6_3mc", "property": "core-level shift in X-ray photoemission", "of": {"line": "Zn 2p", "reference": "zinc, in space group 194"}, "method": {"name": "r²SCAN without spin–orbit coupling, with a core electron lifted to the Fermi level on one atom in a supercell of 72 atoms, and the valence electrons relaxed (ΔSCF). Our own script subtracts the reference crystal's result", "program": "VASP 6.6.1", "known_error": "In our tests on 43 lines of metals it missed the measured shifts by 0.3 eV on average, and Pd's and Pt's in intermetallics were about 0.6 too high."}, "notes": ["A positive shift is a higher binding energy than the reference's. The initial-state part is from the level's depth in the ground state, and the screening part is positive where the hole is screened less well than in the reference. Satellites, vibrations and surfaces are left out.", "The level's depth is from the crystal's own cell, and the screening part from two runs of the supercell with the same settings, with the hole and without. There the hole's atom is a species of its own, and the others may have softer PAW files.", "The reference was calculated at its measured structure."], "caution": "The crystal's structure or ground state is in some doubt; see the notes after the results.", "structure": {"cell": {"a": 2.917, "c": 11.454}, "sites": [["Zn", "2b", "1/3", "2/3", 0], ["W", "2b", "1/3", "2/3", 0.23], ["N", "2b", "1/3", "2/3", 0.6132], ["N", "2b", "1/3", "2/3", 0.8362]], "relaxed_in": "r²SCAN", "starting_structure": "a guess, made by putting other elements into another crystal's structure, and relaxing or resizing it with learned potentials"}, "values": {"binding_energy_from_the_fermi_level_eV": 1022.69, "binding_energy_shift_eV": 0.89, "initial_state_part_eV": 0.22, "screening_part_eV": 0.67, "counted_from": "the Fermi level", "reference_counted_from": "the Fermi level"}, "ground_state": {"method": "r²SCAN", "program": "our DFT code", "energy_above_hull_meV_per_atom": 12, "magnetic_order": "none"}, "notes_on_the_results": {"notes": ["The remaining notes are on the crystal's structure and ground state.", "The ground state's bands, in r²SCAN, touch or overlap only slightly, and that functional can close a real gap."]}, "run_times": {"this_property": ["VASP, r²SCAN ground state with its core levels, 2 runs: 24 s (2 atoms, 8,750 k-points) and 59 s (8 atoms, 1,445 k-points) on 16 vCPUs (AMD EPYC).", "VASP, r²SCAN ΔSCF core-level binding energy from a ground state and a core-hole run, 2 runs: 4.3 min (36 atoms, 4×4×4 k-mesh) and 18 min (72 atoms, 48 k-points) on 16 vCPUs (AMD EPYC).", "Together these used 6.2 vCPU-hours.", "Its runs, timed or not, include those on its reference."]}}